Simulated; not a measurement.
{"formula": "TiO2", "space_group": "P4_2/mnm", "property": "a dopant's or impurity's charge states, levels and formation energy", "of": {"defect": "Ag on Ti's site"}, "series": ["Guests on Ti's site in TiO2 (P4_2/mnm)", "Ag on Ti's site in different crystals"], "results": {"r²SCAN": {"method": {"name": "r²SCAN supercell at one k-point, searched from several starting structures in PBEsol, with more supplied afterwards, corrected for its size, and set against HSE06's band edges, with the energies of the states that are stable or nearly so from a larger supercell of 192 atoms", "program": "VASP 6.6.1 for the supercells and the alignment of the band edges, and our DFT code for the host's permittivities, gap in HSE06 and competing phases, with our own scripts for the search, the relaxations and the size correction", "known_error": "As it's run here, against 33 measured levels of 4d and 5d metals on a site (21 in Si or Ge), this method was 0.18 eV off on average, or 14% of the gap (35% at worst), and mostly too high, where guessing mid-gap is 26% off. Any that it didn't find in the gap (5) count as at its edge. That passed our mark. The tests of the method as it's run here weren't blind: the calculation, and our rules for which values count, were refined after results on those cases had been seen, though nothing was fitted to them. Formation energies were checked only for 8 interstitial 3d metals in Si, and were 0.43 eV (16%) from measured ones on average, and mostly too low.", "formation_energies": "They are VASP's, all lowered by 0.04 eV, which is our DFT code's difference from it on single points at a charge of −2, each with its own elements. That is because VASP's PAW files here are lighter."}, "values": {"host_band_gap_in_HSE06_eV": 3.38, "stable_charges": [1, 0, -1, -2, -3], "transition_levels": [{"charges": "+1/0", "above_valence_band_eV": 0.79, "below_conduction_band_eV": 2.59}, {"charges": "0/-1", "above_valence_band_eV": 0.99, "below_conduction_band_eV": 2.39}, {"charges": "-1/-2", "above_valence_band_eV": 1.45, "below_conduction_band_eV": 1.93}, {"charges": "-2/-3", "above_valence_band_eV": 1.86, "below_conduction_band_eV": 1.52}], "formation_energy_with_fermi_level_at_valence_band_top_eV": {"+1": 2.8, "0": 3.6, "-1": 4.59, "-2": 6.04, "-3": 7.9}, "formation_energy_with_fermi_level_in_mid_gap_eV": 2.66, "growth_for_these_energies": {"favours_the_defect": "most", "chemical_potentials_from_elements_at_0_K_eV": {"Ag": 0.0, "Ti": -7.76}, "in_equilibrium_with": ["elemental Ag", "O₂ gas at 1000 K and 1 bar"]}, "unpaired_electrons": {"+1": 0, "0": 1, "-1": null, "-2": 1, "-3": 0}, "capture_of_a_carrier": {"charge_before": -3, "captures": "hole", "zero_phonon_line_eV": 1.86, "relaxation_energy_eV": 0.63, "mean_phonon_energy_meV": 75, "huang_rhys_factor": 8.4, "classical_barrier_to_nonradiative_capture_eV": 0.6, "emission_peak_if_radiative_eV": 1.23, "emission_width_at_300_K_eV": 0.54}}, "bader_charges": {"method": "Bader's partition of r²SCAN's density in our DFT code, on VASP's structures and spins, in units of e. They are usually much smaller than formal charges.", "by_the_cell's_charge": {"+1": {"guest": 1.64, "atom_that_it_replaces": 2.38, "nearest_neighbours": [{"element": "O", "count": 6, "mean_charge": -1.01, "in_the_perfect_crystal": -1.19}]}, "0": {"guest": 1.51, "atom_that_it_replaces": 2.38, "nearest_neighbours": [{"element": "O", "count": 6, "mean_charge": -1.04, "in_the_perfect_crystal": -1.19}]}, "−1": {"guest": 1.35, "atom_that_it_replaces": 2.38, "nearest_neighbours": [{"element": "O", "count": 6, "mean_charge": -1.08, "in_the_perfect_crystal": -1.19}]}, "−2": {"guest": 1.15, "atom_that_it_replaces": 2.38, "nearest_neighbours": [{"element": "O", "count": 6, "mean_charge": -1.11, "in_the_perfect_crystal": -1.19}]}, "−3": {"guest": 0.87, "atom_that_it_replaces": 2.38, "nearest_neighbours": [{"element": "O", "count": 6, "mean_charge": -1.11, "in_the_perfect_crystal": -1.19}]}}}, "second_code": {"method": "Our DFT code repeated the stable states in r²SCAN as single points on VASP's structures and spins, with its own PAW files and its own energies of the elements. It then searched each for a lower electronic state, with the spin free and the atoms held. The structures, the band edges, any change in a larger supercell and any hydrogen-like estimate are taken from the first calculation, so those aren't checked.", "levels_above_valence_band": {"(+1/0)": {"VASP_eV": 0.79, "dft_eV": 0.8, "difference_as_percent_of_the_gap": 0.3}, "(0/−1)": {"VASP_eV": 0.99, "dft_eV": 0.99, "difference_as_percent_of_the_gap": 0.0}, "(−1/−2)": {"VASP_eV": 1.45, "dft_eV": 1.39, "difference_as_percent_of_the_gap": -1.7}, "(−2/−3)": {"VASP_eV": 1.86, "dft_eV": 1.8, "difference_as_percent_of_the_gap": -1.9}}, "formation_energy_from_the_elements_in_mid_gap": {"VASP_eV": 10.46, "dft_eV": 10.42, "difference_as_percent": -0.4}, "search_by_charge": {"+1": "It found no state more than 0.05 eV lower.", "0": "It found no state more than 0.05 eV lower.", "−1": "It found no state more than 0.05 eV lower.", "−2": "It found no state more than 0.05 eV lower.", "−3": "It found no state more than 0.05 eV lower."}}, "g0w0": {"method": "Our DFT code ran G₀W₀ from r²SCAN, without spin–orbit coupling, on the host's own cell, with a k-mesh of 5×3×3, and on the defect's closed shells, with the supercell's 78 sites and one k-point. A closed shell's quasiparticle gives the level with the atoms held, and our own code corrects that for the cell's size, taking its charge as a point. VASP's energy of the relaxation that follows is added where an electron leaves, and subtracted where one arrives. A level that takes several electrons at once is the mean of its steps. These levels weren't converged in the cell's size or checked against measurements, and a d or f level can depend strongly on the functional from which G₀W₀ starts.", "host's_gap_eV": 3.14, "levels": {"(+1/0)": {"r²SCAN's_level_as_percent_of_HSE06's_gap": 23, "G₀W₀'s_level_above_its_valence_band_eV": 0.5, "as_percent_of_its_gap": 16, "steps": [{"from_charge": 1, "to_charge": 0, "G₀W₀'s_level_with_the_atoms_held_eV": 1.22, "r²SCAN's_relaxation_energy_eV": 0.68, "change_in_a_larger_supercell_eV": -0.03}]}, "(−2/−3)": {"r²SCAN's_level_as_percent_of_HSE06's_gap": 55, "G₀W₀'s_level_above_its_valence_band_eV": 1.75, "as_percent_of_its_gap": 56, "steps": [{"from_charge": -3, "to_charge": -2, "G₀W₀'s_level_with_the_atoms_held_eV": 1.03, "r²SCAN's_relaxation_energy_eV": 0.63, "change_in_a_larger_supercell_eV": 0.1}]}}}}, "HSE06": {"method": {"name": "HSE06 supercell at one k-point, with the atoms relaxed from where r²SCAN left them after a search in PBEsol, and from the structures that were supplied afterwards, and corrected for its size, with r²SCAN's changes of energy in a larger supercell of 192 atoms", "program": "Our DFT code, after the semilocal runs in VASP 6.6.1, with our own scripts for the search, the relaxations and the size correction", "known_error": "As it's run here, against 33 measured levels of 4d and 5d metals on a site (21 in Si or Ge), this method was 0.12 eV off on average, or 10% of the gap (32% at worst), and mostly too high, where guessing mid-gap is 26% off. Any that it didn't find in the gap (6) count as at its edge. That passed our mark. The tests of the method as it's run here weren't blind: the calculation, and our rules for which values count, were refined after results on those cases had been seen, though nothing was fitted to them."}, "values": {"host_band_gap_eV": 3.42, "stable_charges": [1, -1, -2, -3], "transition_levels": [{"charges": "+1/-1", "above_valence_band_eV": 0.94, "below_conduction_band_eV": 2.47}, {"charges": "-1/-2", "above_valence_band_eV": 1.22, "below_conduction_band_eV": 2.2}, {"charges": "-2/-3", "above_valence_band_eV": 1.82, "below_conduction_band_eV": 1.6}], "capture_of_a_carrier": {"charge_before": -3, "captures": "hole", "zero_phonon_line_eV": 1.82, "relaxation_energy_eV": 0.78, "mean_phonon_energy_meV": 76, "huang_rhys_factor": 10.2, "classical_barrier_to_nonradiative_capture_eV": 0.35, "emission_peak_if_radiative_eV": 1.04, "emission_width_at_300_K_eV": 0.6}, "further_charges_may_be_stable": true}}, "DD-RSH-CAM": {"method": {"name": "DD-RSH-CAM supercell at one k-point, with the atoms relaxed from where r²SCAN left them after a search in PBEsol, and from the structures that were supplied afterwards, and corrected for its size, with r²SCAN's changes of energy in a larger supercell of 192 atoms", "program": "Our DFT code, after the semilocal runs in VASP 6.6.1, with our own scripts for the search, the relaxations and the size correction", "known_error": "As it's run here, against 31 measured levels of 4d and 5d metals on a site (21 in Si or Ge), this method was 0.17 eV off on average, or 13% of the gap (32% at worst), and mostly too high, where guessing mid-gap is 25% off. Any that it didn't find in the gap (6) count as at its edge. That passed our mark. It gave no value for 2 more. The tests of the method as it's run here weren't blind: the calculation, and our rules for which values count, were refined after results on those cases had been seen, though nothing was fitted to them."}, "values": {"host_band_gap_eV": 4.12, "stable_charges": [1, -1, -2, -3], "further_charges_may_be_stable": true, "transition_levels": [{"charges": "+1/-1", "above_valence_band_eV": 1.17, "below_conduction_band_eV": 2.94}, {"charges": "-1/-2", "above_valence_band_eV": 1.46, "below_conduction_band_eV": 2.66}, {"charges": "-2/-3", "above_valence_band_eV": 2.15, "below_conduction_band_eV": 1.96}], "capture_of_a_carrier": {"charge_before": -3, "captures": "hole", "zero_phonon_line_eV": 2.15, "relaxation_energy_eV": 0.96, "mean_phonon_energy_meV": 77, "huang_rhys_factor": 12.5, "classical_barrier_to_nonradiative_capture_eV": 0.37, "emission_peak_if_radiative_eV": 1.19, "emission_width_at_300_K_eV": 0.67}}}}, "agreement": "The functionals r²SCAN, HSE06 and DD-RSH-CAM agree that this defect can turn positive (a donor level) or negative (an acceptor level), but not on its charges: in r²SCAN it is stable at a charge of +1, 0, −1, −2 and −3; in HSE06 and DD-RSH-CAM at +1, −1, −2 and −3. A level counts here however deep it is, and needn't dope the crystal. Further charges may be stable in HSE06 and DD-RSH-CAM. Of the levels that can be compared, (−1/−2) differs most: r²SCAN, HSE06 and DD-RSH-CAM put it 43%, 36% and 35% of the way up their gaps, and differ by 8% of the gap. These results aren't independent: they share the structures that were supplied, the hybrids otherwise start from r²SCAN's structures and spins, or from each other's, and try no other charge, and r²SCAN takes HSE06's band edges.", "formation_energy_from_the_elements_in_mid_gap": {"about": "The guest comes from its element at 0 K, and any atom that it replaces returns to its own, so no compound limits their chemical potentials. The Fermi level is in the middle of HSE06's gap, and each method has its own lowest charge there. The elements have r²SCAN's structures and magnetic orders in each method, but for weak moments and moves worth under 0.05 eV, and any change that r²SCAN found in a larger supercell is added in each, unless the notes on HSE06 say otherwise. Unless it's noted otherwise, the r²SCAN and rev-vdW-DF2 values are VASP's, shifted by our DFT code's difference from it on single points in r²SCAN. The HSE06 value comes from the same code and supercells as its levels, with no dispersion forces. The rev-vdW-DF2 value comes from single points in VASP on r²SCAN's structures and spins, at each charge within 0.5 eV of the lowest in r²SCAN. HSE06's and rev-vdW-DF2's formation energies haven't been checked against measurements. HSE06's value rests on elemental Ti, and a hybrid is poorly suited to a metal with partly filled d bands.", "r²SCAN": {"program": "VASP, shifted towards our DFT code", "charge": -2, "energy_eV": 10.42}, "HSE06": {"program": "our DFT code", "charge": -2, "energy_eV": 10.8, "by_charge_with_fermi_level_at_valence_band_top_eV": {"+1": 11.11, "−1": 13.0, "−2": 14.22, "−3": 16.04}}, "rev-vdW-DF2": {"program": "VASP, shifted towards our DFT code", "charge": -2, "energy_eV": 9.91}, "agreement": {"on_the_sign": "they agree", "spread_eV": 0.89, "spread_as_percent_of_the_mean_size": 9}}, "explaining_quantities": {"about": "These are for the first supercell, and the charges that came out stable, except those whose energy is only an estimate. Each functional relaxes from the last one's structure, and stops once it's predicted to gain under 8 meV more (16 in r²SCAN, after its first step), so distances may be a few hundredths of an Å off its own minimum, or still the last one's. One k-point can split bonds that should be equal, by as much as 6% for a soft centre in a narrow gap, and so a splitting of that size doesn't show a real distortion. A guest's move off its site may be false too. Orbitals are Kohn–Sham ones at the supercell's one k-point, which misses the band edges, and count from that functional's own valence-band top with no correction for the cell's charge, so they aren't transition levels. The nearest atoms needn't all be bonded.", "host_band_edges_on_r²SCAN's_structure_with_the_mean_potentials_aligned": {"r²SCAN": {"valence_band_top_eV": 0.0, "conduction_band_bottom_eV": 2.19}, "HSE06": {"valence_band_top_eV": -0.63, "conduction_band_bottom_eV": 2.75}}, "r²SCAN": {"moments_and_shares": "within VASP's atomic spheres", "nearest_atoms_of_the_replaced_atom_Å": {"O": [1.95, 1.95, 1.95, 1.95, 1.98, 1.98]}, "by_charge": {"+1": {"no_atom_moved_in_this_functional": true, "nearest_atoms_Å": {"O": [1.98, 1.98, 2.0, 2.0, 2.0, 2.01]}, "guest_off_its_site_Å": 0.0, "largest_move_of_a_host_atom_Å": 0.06, "the_cell's_moment_μB": 0, "highest_filled_orbital": {"eV": -0.15, "percent_on_the_guest": 0}, "lowest_empty_orbital": {"eV": 0.47, "percent_on_the_guest": 32}}, "0": {"no_atom_moved_in_this_functional": true, "nearest_atoms_Å": {"O": [2.02, 2.02, 2.02, 2.02, 2.08, 2.08]}, "guest_off_its_site_Å": 0.0, "largest_move_of_a_host_atom_Å": 0.11, "the_cell's_moment_μB": 1, "moment_on_the_guest_μB": 0.35, "highest_filled_orbital": {"eV": -0.07, "percent_on_the_guest": 31}, "lowest_empty_orbital": {"eV": 0.63, "percent_on_the_guest": 36}}, "-1": {"is_settled": false, "no_atom_moved_in_this_functional": true, "nearest_atoms_Å": {"O": [2.06, 2.06, 2.13, 2.13, 2.13, 2.13]}, "guest_off_its_site_Å": 0.0, "largest_move_of_a_host_atom_Å": 0.18, "the_cell's_moment_μB": 2, "moment_on_the_guest_μB": 0.76, "highest_filled_orbital": {"eV": 0.03, "percent_on_the_guest": 32}, "lowest_empty_orbital": {"eV": 0.94, "percent_on_the_guest": 41}}, "-2": {"no_atom_moved_in_this_functional": true, "nearest_atoms_Å": {"O": [2.1, 2.1, 2.1, 2.1, 2.28, 2.28]}, "guest_off_its_site_Å": 0.0, "largest_move_of_a_host_atom_Å": 0.33, "the_cell's_moment_μB": 1, "moment_on_the_guest_μB": 0.47, "highest_filled_orbital": {"eV": 0.6, "percent_on_the_guest": 46}, "lowest_empty_orbital": {"eV": 1.27, "percent_on_the_guest": 46}}, "-3": {"nearest_atoms_Å": {"O": [2.14, 2.14, 2.25, 2.25, 2.26, 2.26]}, "guest_off_its_site_Å": 0.0, "largest_move_of_a_host_atom_Å": 0.31, "the_cell's_moment_μB": 0, "highest_filled_orbital": {"eV": 1.09, "percent_on_the_guest": 56}, "lowest_empty_orbital": {"eV": 2.41, "percent_on_the_guest": 0}}}}, "HSE06": {"moments_and_shares": "Hirshfeld's and Voronoi's, in our DFT code", "nearest_atoms_of_the_replaced_atom_Å": {"O": [1.94, 1.94, 1.94, 1.94, 1.99, 1.99]}, "by_charge": {"+1": {"nearest_atoms_Å": {"O": [1.96, 1.98, 1.99, 1.99, 2.35, 2.77]}, "guest_off_its_site_Å": 0.08, "largest_move_of_a_host_atom_Å": 1.02, "the_cell's_moment_μB": 0, "highest_filled_orbital": {"eV": -0.2, "percent_on_the_guest": 0}, "lowest_empty_orbital": {"eV": 2.18, "percent_on_the_guest": 36}}, "-1": {"nearest_atoms_Å": {"O": [2.09, 2.09, 2.12, 2.12, 2.12, 2.12]}, "guest_off_its_site_Å": 0.0, "largest_move_of_a_host_atom_Å": 0.19, "the_cell's_moment_μB": 2, "moment_on_the_guest_μB": 0.84, "highest_filled_orbital": {"eV": -0.1, "percent_on_the_guest": 23}, "lowest_empty_orbital": {"eV": 1.94, "percent_on_the_guest": 40}}, "-2": {"nearest_atoms_Å": {"O": [2.11, 2.11, 2.14, 2.14, 2.29, 2.29]}, "guest_off_its_site_Å": 0.0, "largest_move_of_a_host_atom_Å": 0.36, "the_cell's_moment_μB": 1, "moment_on_the_guest_μB": 0.53, "highest_filled_orbital": {"eV": 0.36, "percent_on_the_guest": 37}, "lowest_empty_orbital": {"eV": 2.41, "percent_on_the_guest": 46}}, "-3": {"nearest_atoms_Å": {"O": [2.17, 2.17, 2.27, 2.28, 2.28, 2.28]}, "guest_off_its_site_Å": 0.0, "largest_move_of_a_host_atom_Å": 0.34, "the_cell's_moment_μB": 0, "highest_filled_orbital": {"eV": 1.09, "percent_on_the_guest": 55}, "lowest_empty_orbital": {"eV": 3.58, "percent_on_the_guest": 0}}}}, "DD-RSH-CAM": {"moments_and_shares": "Hirshfeld's and Voronoi's, in our DFT code", "nearest_atoms_of_the_replaced_atom_Å": {"O": [1.94, 1.94, 1.94, 1.94, 1.99, 1.99]}, "by_charge": {"+1": {"nearest_atoms_Å": {"O": [1.96, 1.99, 1.99, 2.0, 2.35, 2.78]}, "guest_off_its_site_Å": 0.07, "largest_move_of_a_host_atom_Å": 1.03, "the_cell's_moment_μB": 0, "highest_filled_orbital": {"eV": -0.2, "percent_on_the_guest": 0}, "lowest_empty_orbital": {"eV": 2.68, "percent_on_the_guest": 36}}, "-1": {"nearest_atoms_Å": {"O": [2.1, 2.1, 2.13, 2.13, 2.13, 2.13]}, "guest_off_its_site_Å": 0.0, "largest_move_of_a_host_atom_Å": 0.19, "the_cell's_moment_μB": 2, "moment_on_the_guest_μB": 0.85, "highest_filled_orbital": {"eV": -0.17, "percent_on_the_guest": 0}, "lowest_empty_orbital": {"eV": 2.57, "percent_on_the_guest": 41}}, "-2": {"nearest_atoms_Å": {"O": [2.1, 2.1, 2.16, 2.16, 2.28, 2.28]}, "guest_off_its_site_Å": 0.0, "largest_move_of_a_host_atom_Å": 0.35, "the_cell's_moment_μB": 1, "moment_on_the_guest_μB": 0.56, "highest_filled_orbital": {"eV": 0.25, "percent_on_the_guest": 33}, "lowest_empty_orbital": {"eV": 3.16, "percent_on_the_guest": 48}}, "-3": {"nearest_atoms_Å": {"O": [2.21, 2.21, 2.29, 2.29, 2.29, 2.29]}, "guest_off_its_site_Å": 0.0, "largest_move_of_a_host_atom_Å": 0.36, "the_cell's_moment_μB": 0, "highest_filled_orbital": {"eV": 0.88, "percent_on_the_guest": 53}, "lowest_empty_orbital": {"eV": 4.26, "percent_on_the_guest": 0}}}}}, "structure": {"host": {"relaxed_in": "r²SCAN", "relaxed_by": "our DFT code", "cell": {"a": 4.596, "c": 2.953}, "sites": [["Ti", "2a", 0, 0, 0], ["O", "4f", 0.3046, 0.3046, 0]], "starting_structure": "a measured one from the Crystallography Open Database"}, "defect_in_r²SCAN": {"supercell_vectors_Å": [[9.193, 0.0, -2.953], [0.0, 4.596, -8.859], [4.596, 9.193, 0.0]], "the_16_nearest_atoms_from_the_guest_by_charge_Å": {"+1": [["O", -1.4, -1.4, 0.0], ["O", 1.4, 1.4, 0.0], ["O", -0.9, 0.92, -1.53], ["O", 0.9, -0.92, 1.53], ["O", 0.92, -0.91, -1.53], ["O", -0.92, 0.91, 1.54], ["Ti", 0.01, 0.01, -3.01], ["Ti", -0.01, 0.0, 3.02], ["O", 3.19, -1.39, 0.0], ["O", -3.19, 1.39, 0.0], ["O", -1.39, 3.2, 0.01], ["O", 1.39, -3.2, 0.0], ["O", -1.4, -1.4, -2.96], ["O", 1.39, 1.4, 2.96], ["O", 1.41, 1.4, -2.97], ["O", -1.41, -1.4, 2.97]], "0": [["O", -0.91, 0.93, -1.55], ["O", 0.92, -0.92, -1.55], ["O", 0.91, -0.93, 1.55], ["O", -0.92, 0.92, 1.55], ["O", 1.48, 1.47, 0.0], ["O", -1.48, -1.47, 0.0], ["Ti", 0.0, 0.0, -2.96], ["Ti", -0.01, 0.0, 2.96], ["O", -1.39, 3.18, 0.0], ["O", 1.39, -3.18, 0.0], ["O", -3.19, 1.39, 0.0], ["O", 3.19, -1.39, 0.0], ["O", 1.41, 1.4, 2.95], ["O", -1.41, -1.4, -2.95], ["O", 1.42, 1.41, -2.96], ["O", -1.42, -1.41, 2.96]], "-1, not settled": [["O", 1.46, 1.45, 0.0], ["O", -1.46, -1.45, 0.0], ["O", 0.95, -0.96, 1.64], ["O", -0.95, 0.96, -1.64], ["O", 0.96, -0.96, -1.64], ["O", -0.96, 0.96, 1.64], ["Ti", 0.01, 0.0, -2.95], ["Ti", 0.0, 0.0, 2.95], ["O", 1.39, -3.18, 0.0], ["O", -1.39, 3.18, 0.0], ["O", 3.19, -1.39, 0.0], ["O", -3.19, 1.39, 0.0], ["O", 1.4, 1.4, 2.96], ["O", -1.4, -1.4, -2.96], ["O", 1.42, 1.4, -2.96], ["O", -1.42, -1.4, 2.96]], "-2": [["O", 0.95, -0.94, -1.62], ["O", -0.95, 0.94, 1.62], ["O", 1.5, 1.48, 0.0], ["O", -1.5, -1.48, 0.0], ["O", 1.02, -1.02, 1.76], ["O", -1.02, 1.02, -1.76], ["Ti", -0.02, 0.03, -2.94], ["Ti", 0.02, -0.03, 2.94], ["O", 1.39, -3.17, 0.01], ["O", -1.39, 3.17, -0.01], ["O", 3.19, -1.38, 0.0], ["O", -3.19, 1.38, 0.0], ["Ti", -2.28, 2.28, 1.46], ["Ti", 2.28, -2.28, -1.46], ["O", 1.42, 1.4, -2.95], ["O", -1.42, -1.4, 2.95]], "-3": [["O", -1.53, -1.5, 0.0], ["O", 1.53, 1.5, 0.0], ["O", 1.0, -1.0, 1.75], ["O", -1.0, 1.0, -1.75], ["O", 1.02, -1.0, -1.75], ["O", -1.01, 1.0, 1.75], ["Ti", 0.0, 0.0, -2.93], ["Ti", 0.0, 0.0, 2.93], ["O", -1.4, 3.17, 0.0], ["O", 1.4, -3.17, 0.0], ["O", -3.18, 1.39, 0.0], ["O", 3.19, -1.39, 0.0], ["Ti", -2.29, 2.27, 1.47], ["Ti", 2.29, -2.28, -1.47], ["Ti", -2.29, 2.28, -1.49], ["Ti", 2.29, -2.28, 1.49]]}}}, "notes": {"on all the methods": ["Charges from +1 to −3 were calculated, in a supercell of 78 atoms whose images lie 9.7 Å apart. There, at one mean-value k-point, away from Γ, VASP relaxed 66 defect structures with PBEsol, and then, with r²SCAN, the best at each charge that the defect held. A relaxation stops, often at its first step in the second functional, once it is predicted to gain under 4 meV more in the first or 8 meV in the second (16 after its first step), and that gain is counted. One that runs out of steps may have up to 50 meV left. The size correction (after Kumagai and Oba) uses a static permittivity of over 200. Of the structures in PBEsol, 20 began from random distortions, at charges of +1, 0, −1, −2 and −3. Where PBEsol left other forms near the best there, the lowest few were relaxed in r²SCAN too. Last, at +1 and 0, 24 in PBEsol began with two of the host's O atoms joined. That stage found no clearly lower state that is counted. After all that, two more structures were supplied, since other runs of ours suggested a lower state or a further stable charge. At +1 there was one from a separate search of ours for the same defect, in r²SCAN and HSE06, whose moves of the atoms were copied from a wider supercell. At 0 there was one that we had relaxed from the structure that was supplied at the next charge. Each was relaxed in r²SCAN in the first supercell and, if it was sound there, in the larger one, which decides. At +1 and 0 it gave no clearly lower state that is counted in r²SCAN.", "Only the nearest neighbours are listed, so longer bonds may be left out.", "Every value leaves out spin–orbit coupling, which in r²SCAN hardly changes the host's gap.", "The host was relaxed with its symmetry kept. On a coarser k-mesh that both codes took, VASP's gap with the supercell's PAW files differs from our DFT code's in HSE06 by −0.077 eV (−2.3%), and in DD-RSH-CAM by −0.083 eV (−2.1%). The conduction-band bottom is set by our DFT code's gap, so depths below it from VASP's cells would change by as much against VASP's own.", "DD-RSH-CAM's share of exact exchange comes from the electronic permittivity in r²SCAN, and wasn't made self-consistent. Fitted to the screening in the random-phase approximation on r²SCAN's bands, its inverse range is 1.44 Å⁻¹.", "The search can still miss a lower structure. In 91 settled defects of a random sample, twelve further random starting structures at each charge that they held lowered the least energy at some Fermi level by over 0.1 eV in 11, in r²SCAN's first supercell. The median of those falls was 0.4 eV (17% of the gap), and the largest 1.9 eV. Counting unstable charges too, 27 of 424 states fell by over 0.1 eV. This record's values include no such further random structures.", "To scale any error here, 0.1 eV is 3% of this crystal's gap in HSE06. The tests and other runs of ours that the methods' notes cite mostly used earlier builds of the programs."], "on r²SCAN": ["Aligned by the mean electrostatic potential, HSE06's valence-band top lies 0.63 eV below r²SCAN's, and its conduction-band bottom 0.56 eV above r²SCAN's, whose gap is 2.19 eV with the supercell's settings. Unless it is said below, a deep level stays put while those edges move, so its depth changes by that edge's shift.", "With r²SCAN, VASP also relaxed the states that are stable or nearly so in a larger supercell, of 192 atoms whose images lie 13.0 Å apart, and corrected them likewise. That changed their energies by +0.01 eV at +1, −0.03 eV at 0, +0.01 eV at −1, +0.07 eV at −2 and +0.17 eV at −3. The results include those changes, while the structures and the relaxation that follows a capture are the first cell's. Any other charge takes the change of the nearest one that was repeated. Counting from the valence-band top, the first cell alone gave (+1/0) at 0.83 eV; (0/−1) at 0.95 eV; (−1/−2) at 1.40 eV; (−2/−3) at 1.76 eV.", "At a charge of −3, it has 6 O at 2.14 to 2.26 Å, where Ti had 6 O at 1.95 to 1.98 Å. At a charge of −2, with one unpaired electron and 47% of the atoms' spin on one Ag, it has 6 O at 2.10 to 2.28 Å, where Ti had 6 O at 1.95 to 1.98 Å. At a charge of −1, with two unpaired electrons and 40% of the atoms' spin on one Ag, it has 6 O at 2.06 to 2.13 Å, where Ti had 6 O at 1.95 to 1.98 Å. At a charge of 0, with one unpaired electron and 69% of the atoms' spin on one Ag and two O, it has 6 O at 2.02 to 2.08 Å, where Ti had 6 O at 1.95 to 1.98 Å. At a charge of +1, it has 6 O at 1.98 to 2.01 Å, where Ti had 6 O at 1.95 to 1.98 Å.", "At a charge of −3 the defect can capture a hole from the valence-band top, which frees 1.86 eV. The atoms then move, by 1.3 amu^½ Å in mass-weighted distance, and give 0.63 eV to phonons, so the emission peaks at 1.23 eV. Of that relaxation, 0.24 eV is the correction for the cell's size, mostly for the ions' polarisation beyond it. The motion and its forces are only those within the cell. By the forces that set off that motion, the phonons' mean energy is 75 meV, and so the Huang–Rhys factor is 8.4. That makes the band 0.51 eV wide at half its height in the cold, and 0.54 eV at 300 K. The two states' parabolas cross 0.60 eV up, which is the classical barrier to capture without light. Any error in HSE06's gap passes into these energies. Stiff modes rule the phonons' mean energy, so the Huang–Rhys factor is a lower bound. This isn't the light of a transition within Ag's own d or f shells, which wasn't calculated. In our tests of an earlier version of this method in GaN, emission peaks were 0.15 to 0.9 eV too low, or 4 to 26% of its gap.", "Where Ag has a partly filled d or f shell, its levels are less sure, since r²SCAN misplaces such a shell. The spin isn't settled, since in the first supercell, with no unpaired electrons the charge of −1 lies only about 0.10 eV higher than with two.", "O₂ is taken as no richer than at 1000 K and 1 bar, and all else is at 0 K. With the Fermi level less than 0.74 eV below the conduction-band bottom its energy is below zero, so it would form until it had pushed the Fermi level back.", "The charge 0 is stable by only 0.10 eV, which is within this method's error, so it may not be stable at all. In such a compound of Ti, HSE06's gap may be too wide as well as too narrow, and the levels' depths err with it. The edges' error also passes into the formation energies of charged states, and of those with a shallow or localised carrier.", "The chemical potentials rest on energies at 0 K in r²SCAN, by our DFT code, of the elements, the host and any competing phases, each relaxed within its symmetry and searched for lower magnetic states in small cells. Those phases were picked from lists of known and predicted crystals by earlier calculations and learned potentials' estimates, so one may have been missed. Unmeasured cells that seem to be only the host with a little of the guest weren't counted."], "on HSE06": ["Our DFT code then relaxed the perfect cell and eight of the defect's structures in HSE06, on the same lattice. The perfect cell's atoms moved by up to 0.02 Å, which gained 0.06 eV, and the defect's structures were given the same moves beforehand. The valence-band top and the gap of 3.42 eV are HSE06's by our DFT code for the crystal's own cell, whose atoms were relaxed likewise, but on a k-mesh and with its symmetry kept. That widened the gap by 0.04 eV.", "At each structure's end our DFT code searched for a lower electronic state, with the net spin free. The atoms were held in that search, so it can miss a state that is lower only once they have moved. For the states that count it found none more than 0.03 eV lower.", "Last, this hybrid relaxed the defect straight from each supplied structure. At +1 that gave the state that counts, whose gain on relaxing is from there. At 0 that gave no clearly lower state that is counted.", "With r²SCAN, VASP also relaxed the states that are stable or nearly so in a larger supercell, of 192 atoms whose images lie 13.0 Å apart, and corrected them likewise. That changed their energies by +0.01 eV at +1, −0.03 eV at 0, +0.01 eV at −1, +0.07 eV at −2 and +0.17 eV at −3. HSE06 wasn't run in that cell, and its energies at those charges are given the same changes. Any other charge takes the change of the nearest one that was repeated. But the hybrid's state takes −0.04 eV at +1 instead, which is r²SCAN's change for another of its structures or spins.", "As the Fermi level rises through the gap, the defect's charge goes from +1 to −1, then −2, then −3. (+1/−1) lies 0.94 eV above the valence-band top and 2.47 eV below the conduction-band bottom. It takes more than one electron at once (negative U), and there the charge 0 lies 0.13 eV higher. (−1/−2) lies 1.22 eV above the valence-band top and 2.20 eV below the conduction-band bottom. (−2/−3) lies 1.82 eV above the valence-band top and 1.60 eV below the conduction-band bottom.", "Counting from the valence-band top, the study from r²SCAN's energies, in HSE06's gap of 3.38 eV on r²SCAN's structure, has (+1/0) at 0.79 eV; (0/−1) at 0.99 eV; (−1/−2) at 1.45 eV; (−2/−3) at 1.86 eV.", "At a charge of −3, it has 6 O at 2.17 to 2.28 Å, where Ti had 6 O at 1.94 to 1.99 Å. At a charge of −2, with one unpaired electron and 52% of the atoms' spin on one Ag, it has 6 O at 2.11 to 2.29 Å, where Ti had 6 O at 1.94 to 1.99 Å. At a charge of −1, with two unpaired electrons and 42% of the atoms' spin on one Ag, it has 6 O at 2.09 to 2.12 Å, where Ti had 6 O at 1.94 to 1.99 Å. At a charge of +1, it has 5 O at 1.96 to 2.35 Å, where Ti had 6 O at 1.94 to 1.99 Å (of which 1 O is now 2.77 Å away), and one O atom has moved 1.0 Å away from the defect's site, and two O have formed a bond of 1.44 Å.", "The defect's own relaxation in HSE06 gained 0.98 eV at +1, 0.01 eV at 0, 0.01 eV at −1, 0.05 eV at −2 and 0.10 eV at −3.", "At a charge of −3 the defect can capture a hole from the valence-band top, which frees 1.82 eV. The atoms then move, by 1.3 amu^½ Å in mass-weighted distance, and give 0.78 eV to phonons, so the emission peaks at 1.04 eV. Of that relaxation, 0.26 eV is the correction for the cell's size, mostly for the ions' polarisation beyond it. The motion and its forces are only those within the cell. By the forces that set off that motion, the phonons' mean energy is 76 meV, and so the Huang–Rhys factor is 10. That makes the band 0.57 eV wide at half its height in the cold, and 0.60 eV at 300 K. The two states' parabolas cross 0.35 eV up, which is the classical barrier to capture without light. Any error in HSE06's gap passes into these energies. Stiff modes rule the phonons' mean energy, so the Huang–Rhys factor is a lower bound. This isn't the light of a transition within Ag's own d or f shells, which wasn't calculated. This hybrid's light, as it's calculated here, wasn't checked against measurement.", "Where Ag has a partly filled d or f shell, its levels are less sure, since its starting structures and spins come mostly from semilocal functionals, and a hybrid too can misplace such a shell.", "In such a compound of Ti, HSE06's gap may be too wide as well as too narrow, and the levels' depths err with it.", "The search didn't go past a charge of +1, at which two O are bonded to each other. Such a state can often take a further hole, so a higher charge may be stable."], "on DD-RSH-CAM": ["Our DFT code then relaxed the perfect cell and eight of the defect's structures in DD-RSH-CAM, on the same lattice. The perfect cell's atoms moved by up to 0.02 Å, which gained 0.12 eV, and the defect's structures were given the same moves beforehand. The valence-band top and the gap of 4.12 eV are DD-RSH-CAM's by our DFT code for the crystal's own cell, whose atoms were relaxed likewise, but on a k-mesh and with its symmetry kept. That widened the gap by 0.07 eV. DD-RSH-CAM's share of exact exchange falls from 100% at short range to 14% at long range, which is the inverse of the crystal's electronic permittivity, and is half way between at 0.3 Å. Where a band edge is made of d levels whose shell isn't full, DD-RSH-CAM's gap can be far too wide: by 1 to 3 eV in the monoxides from MnO to NiO (Liu et al., 2020, J. Phys.: Condens. Matter 32, 015502). In our tests it is 0.7 eV too wide in TiO₂, whose shell is empty, and in LiCoO₂, whose cobalt has no moment, it is 6.5 eV where HSE06 gives 4.2.", "At each structure's end our DFT code searched for a lower electronic state, with the net spin free. The atoms were held in that search, so it can miss a state that is lower only once they have moved. For the states that count it found none more than 0.03 eV lower.", "Last, this hybrid relaxed the defect straight from each supplied structure. At +1 and 0 that gave the state that counts, whose gain on relaxing is from there.", "With r²SCAN, VASP also relaxed the states that are stable or nearly so in a larger supercell, of 192 atoms whose images lie 13.0 Å apart, and corrected them likewise. That changed their energies by +0.01 eV at +1, −0.03 eV at 0, +0.01 eV at −1, +0.07 eV at −2 and +0.17 eV at −3. DD-RSH-CAM wasn't run in that cell, and its energies at those charges are given the same changes. Any other charge takes the change of the nearest one that was repeated. But the hybrid's state takes −0.04 eV at +1 and −0.05 eV at 0 instead, which is r²SCAN's change for another of its structures or spins.", "As the Fermi level rises through the gap, the defect's charge goes from +1 to −1, then −2, then −3. (+1/−1) lies 1.17 eV above the valence-band top and 2.94 eV below the conduction-band bottom. It takes more than one electron at once, but there the charge 0 lies 0.04 eV higher, so near that a negative U isn't shown. (−1/−2) lies 1.46 eV above the valence-band top and 2.66 eV below the conduction-band bottom. (−2/−3) lies 2.15 eV above the valence-band top and 1.96 eV below the conduction-band bottom.", "Counting from the valence-band top, the study from r²SCAN's energies, in HSE06's gap of 3.4 eV, has (+1/0) at 0.79 eV; (0/−1) at 0.99 eV; (−1/−2) at 1.45 eV; (−2/−3) at 1.86 eV. That puts (+1/0) 2.59 eV, (0/−1) 2.39 eV, (−1/−2) 1.93 eV and (−2/−3) 1.52 eV below HSE06's conduction-band bottom.", "At a charge of −3, it has 6 O at 2.21 to 2.29 Å, where Ti had 6 O at 1.94 to 2.00 Å. At a charge of −2, with one unpaired electron and 54% of the atoms' spin on one Ag, it has 6 O at 2.10 to 2.28 Å, where Ti had 6 O at 1.94 to 2.00 Å. At a charge of −1, with two unpaired electrons and 41% of the atoms' spin on one Ag, it has 6 O at 2.10 to 2.13 Å, where Ti had 6 O at 1.94 to 2.00 Å. At a charge of +1, it has 5 O at 1.96 to 2.35 Å, where Ti had 6 O at 1.94 to 2.00 Å (of which 1 O is now 2.78 Å away), and one O atom has moved 1.0 Å away from the defect's site, and two O have formed a bond of 1.44 Å.", "The defect's own relaxation in DD-RSH-CAM gained 0.97 eV at +1, 0.19 eV at 0, 0.02 eV at −1, 0.08 eV at −2 and 0.16 eV at −3.", "At a charge of −3 the defect can capture a hole from the valence-band top, which frees 2.15 eV. The atoms then move, by 1.4 amu^½ Å in mass-weighted distance, and give 0.96 eV to phonons, so the emission peaks at 1.19 eV. Of that relaxation, 0.31 eV is the correction for the cell's size, mostly for the ions' polarisation beyond it. The motion and its forces are only those within the cell. By the forces that set off that motion, the phonons' mean energy is 77 meV, and so the Huang–Rhys factor is 13. That makes the band 0.64 eV wide at half its height in the cold, and 0.67 eV at 300 K. The two states' parabolas cross 0.37 eV up, which is the classical barrier to capture without light. Any error in DD-RSH-CAM's gap passes into these energies. Stiff modes rule the phonons' mean energy, so the Huang–Rhys factor is a lower bound. This isn't the light of a transition within Ag's own d or f shells, which wasn't calculated. This hybrid's light, as it's calculated here, wasn't checked against measurement.", "Where Ag has a partly filled d or f shell, its levels are less sure, since its starting structures and spins come mostly from semilocal functionals, and a hybrid too can misplace such a shell."]}, "run_times": ["HSE06 single point, with a search for lower states, in our DFT code (78 atoms): 280 s on 8 vCPUs (AMD EPYC).", "HSE06 relaxation, with a search for lower states, in our DFT code (78 atoms): 139 s on 8 vCPUs (AMD EPYC).", "HSE06 band edges of the host in our DFT code (6 atoms): 11 s on 16 vCPUs (AMD EPYC).", "HSE06 relaxation of the host's own cell in our DFT code (6 atoms): 34 s on 8 vCPUs (Intel Xeon).", "HSE06 band edges of the host in our DFT code (6 atoms): 11 s on 8 vCPUs (AMD EPYC).", "HSE06 relaxation, with a search for lower states, in our DFT code, 6 runs (78 atoms): 17 to 28 s each on one H200.", "DD-RSH-CAM single point, with a search for lower states, in our DFT code (78 atoms): 417 s on 8 vCPUs (AMD EPYC).", "DD-RSH-CAM relaxation, with a search for lower states, in our DFT code (78 atoms): 310 s on 8 vCPUs (AMD EPYC).", "DD-RSH-CAM band edges of the host in our DFT code (6 atoms): 13 s on 16 vCPUs (AMD EPYC).", "DD-RSH-CAM relaxation of the host's own cell in our DFT code (6 atoms): 21 s on 8 vCPUs (AMD EPYC).", "DD-RSH-CAM band edges of the host in our DFT code (6 atoms): 43 s on 8 vCPUs (Intel Xeon).", "DD-RSH-CAM relaxation, with a search for lower states, in our DFT code, 6 runs (78 atoms): 28 to 51 s each on one H200.", "HSE06 relaxation, with a search for lower states, in our DFT code, 3 runs (78 atoms): 23 to 32 s each on one H100.", "HSE06 single point, with a search for lower states, in our DFT code (78 atoms): 28 s on one H200.", "DD-RSH-CAM relaxation, with a search for lower states, in our DFT code, 2 runs (78 atoms): 40 to 45 s each on one H100.", "DD-RSH-CAM single point, with a search for lower states, in our DFT code (78 atoms): 40 s on one H200.", "HSE06 single point of a reference in our DFT code, 2 runs (1 to 2 atoms): 16 to 37 s each on 8 vCPUs (AMD EPYC).", "r²SCAN single point, with a search for lower states, in our DFT code, 6 runs (78 atoms): 37 to 71 s each on 8 vCPUs (AMD EPYC).", "r²SCAN single point of a reference in our DFT code, 2 runs (1 to 2 atoms): 4 to 6 s each on 8 vCPUs (AMD EPYC).", "G₀W₀ of the host in our DFT code (6 atoms): 21 s on 16 vCPUs (Intel Xeon).", "G₀W₀ of a doped supercell in our DFT code, 2 runs (78 atoms): 64 to 66 s each on 16 vCPUs (Intel Xeon)."]}